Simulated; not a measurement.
{"formula": "MgIrCu", "space_group": "Imma", "property": "orbital make-up of the electronic states", "method": {"name": "r²SCAN, with Löwdin's projections of the states", "program": "our DFT code", "known_error": "In our tests on 61 crystals, our DFT code and VASP agreed within 0.05 eV on a centre and 1 point on a share nine times in ten, but another choice of orbitals often changes a share by 10 to 60% of itself, and typically moves a centre by 0.1 eV, or by 0.3 for an early metal's d and 0.7 for a metal's p."}, "notes": ["Our DFT code projects the states on free atoms' orbitals, made orthogonal by Löwdin's method, and our own script averages over energy, so counts and shares are approximate.", "A shell's centre is the mean energy of the middle 80% of its filled states, over all its element's atoms, and its marks are the means around their 10% and 90% points. Its count includes its share of the bonds, so a formally empty shell has one too.", "Energies are from the Fermi level, and states are counted down to −12 eV. A shell may have gaps between its marks, so its centre is a mean and needn't be a level. Weight in a distant band can pull a mark far out, and the centre too.", "Densities of states are of both spins, and are converged to about 5%, except beside narrow peaks and in dips. Those at the Fermi level are averaged over about 0.1 eV, so beside a steep edge they take in its tail.", "The rest of the states lies in shells that aren't named, such as most elements' outer s, or in no orbital, as between the atoms. Most metals' empty p shells aren't projected on, so their neighbours' counts and shares take in part of that weight.", "These states are calculated without spin–orbit coupling, which would split Ir 5d.", "The remaining notes are on the crystal's structure and ground state.", "The magnetic orders were compared without spin–orbit coupling, which is strong on Ir, and can change which is lowest."], "caution": "The crystal's structure or ground state is in some doubt; see the notes after the results.", "structure": {"cell": {"a": 4.845, "b": 5.204, "c": 7.153}, "sites": [["Mg", "4e", 0, 0.25, 0.6298], ["Ir", "4a", 0, 0, 0], ["Cu", "4c", 0.25, 0.25, 0.25]], "relaxed_in": "r²SCAN", "starting_structure": "a calculated one from the Alexandria database"}, "values": {"filled_shells": {"Ir 5d": {"electrons_per_atom": 8.4, "centre_eV": -2.93, "lower_mark_eV": -5.2, "upper_mark_eV": -0.9}, "Cu 3d": {"electrons_per_atom": 9.7, "centre_eV": -3.13, "lower_mark_eV": -4.6, "upper_mark_eV": -1.6}}, "states_at_the_fermi_level_per_eV_per_atom": 0.5, "mean_states_per_eV_per_atom_in_ranges_from_the_fermi_level": {"−1.5 to 0 eV": 0.8, "−0.3 to 0 eV": 0.52, "0 to 0.3 eV": 0.56, "0 to 1.5 eV": 0.43}, "shares_at_the_fermi_level_percent": {"Ir 5d": 49, "Cu 3d": 12, "the rest": 39}, "states_at_the_fermi_level_per_eV_per_atom_of_its_element": {"Ir 5d": 0.74, "Cu 3d": 0.18}}, "ground_state": {"method": "r²SCAN", "program": "our DFT code", "energy_above_hull_meV_per_atom": 43, "magnetic_order": "ferromagnetic"}, "notes_on_the_results": {"notes": ["Within 1.5 eV of the Fermi level the density of states, per eV and atom and averaged over about 0.1 eV, is highest (1.73) at −1.45 eV. It stays above half of that from −1.78 to −1.12 eV, which reaches beyond those 1.5 eV. Within 1.5 eV of the Fermi level it is lowest (0.26) at +1.30 eV.", "The remaining notes are on the crystal's structure and ground state.", "DFT often gives a metal weak moments that the real one lacks, so this one's may not be real.", "Spin–orbit coupling takes the ground state's largest spin moment from 0.29 to 0.20 μB."]}, "run_times": {"this_property": ["Our DFT code, r²SCAN single point with density of states (6 atoms, 10×10×10 k-mesh, 19×19×19 k-mesh for the density of states, spin-polarised): 77 s on 16 vCPUs (Intel Xeon)."]}}